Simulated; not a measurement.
{"formula": "Sc3HfIn4", "space_group": "Pmma", "property": "a calculation that gave no result", "of": {"calculation": "magnetocrystalline anisotropy", "settings": {"functional": "r2SCAN", "self-consistent": false}}, "method": {"name": "magnetocrystalline anisotropy, for the crystal as relaxed in r²SCAN", "program": "dft"}, "notes": ["The remaining notes are on the crystal's structure and ground state.", "r²SCAN can give a metal moments that are too large, or that the real one lacks, and can choose the wrong order."], "caution": "The crystal's structure or ground state is in some doubt; see the notes after the results.", "structure": {"cell": {"a": 10.259, "b": 6.4, "c": 5.381}, "sites": [["Sc", "2a", 0, 0, 0], ["Sc", "2e", 0.25, 0, 0.343], ["Sc", "2f", 0.25, 0.5, 0.3434], ["Hf", "2b", 0, 0.5, 0], ["In", "4h", 0, 0.251, 0.5], ["In", "4k", 0.25, 0.2513, 0.8485]], "relaxed_in": "r²SCAN", "starting_structure": "a calculated one from the Alexandria database"}, "ground_state": {"method": "r²SCAN", "program": "dft", "energy_above_hull_meV_per_atom": 43, "magnetic_order": "ferromagnetic", "kind_of_order_is_decided_in_this_method": false}, "notes_on_the_results": {"notes": ["The anisotropy is not settled, since the spins' response to spin–orbit coupling could not be solved.", "The remaining notes are on the crystal's structure and ground state.", "The magnetic order is undecided, since the lowest states are too close to rank with confidence."]}, "run_times": {"this_calculation": ["r²SCAN single point with force-theorem magnetic anisotropy, stopped by an error (16 atoms, 108 k-points, spin-polarised): 2.8 min on 16 vCPUs (Intel Xeon)."]}}